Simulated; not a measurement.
{"formula": "PbNi2F6", "space_group": "P-31m", "property": "band gap", "method": {"name": "HSE06, without phonons or spin–orbit coupling, but for the values that name the coupling", "program": "dft", "known_error": "In our tests on 44 magnetic insulators of 3d metals, HSE06 missed the measured gap, mostly an edge of absorption, by 0.7 eV on average, and was usually too wide."}, "notes": ["Whether the gap is direct is judged in the zone of the magnetic cell, which is twice as large as the crystal's primitive cell and folds its bands.", "Excitations within a partly filled d shell can absorb light far below this gap.", "That is with the moments along c, and is only an estimate, since a magnet's band edges may be other states in the two methods.", "The remaining notes are on the crystal's structure and ground state.", "r²SCAN+U can choose the wrong magnetic order, or give one to a crystal that really has none."], "caution": "The crystal's structure or ground state is in some doubt; see the notes after the results.", "structure": {"cell": {"a": 5.276, "c": 5.284}, "sites": [["Pb", "1a", 0, 0, 0], ["Ni", "2d", "1/3", "2/3", 0.5], ["F", "6k", 0.3665, 0, 0.2907]], "relaxed_in": "r²SCAN+U (U = 2.4 eV on Ni)", "starting_structure": "a calculated one from the Alexandria database"}, "values": {"band_gap_eV": 5.66, "gap_type": "indirect", "least_direct_gap_eV": 5.71, "band_gap_with_spin_orbit_eV": 5.37, "sizes_of_the_largest_moments_within_atomic_spheres_μB": {"Ni": 1.76}}, "ground_state": {"method": "r²SCAN+U", "program": "dft", "energy_above_hull_meV_per_atom": 16, "band_gap_eV": 4.61, "band_gap_with_spin_orbit_eV": 4.32, "magnetic_order": "antiferromagnetic", "kind_of_order_is_decided_in_this_method": false}, "notes_on_the_results": {"notes": ["The gap with spin–orbit coupling is HSE06's, less the 0.29 eV that the coupling takes from the gap in r²SCAN+U on this structure.", "The remaining notes are on the crystal's structure and ground state.", "The magnetic order is undecided, since the lowest states are too close to rank with confidence.", "The gap depends on the order: in r²SCAN+U and on the same k-points, another state, with a net moment of 4.0 μB per formula unit, has a gap that is 0.18 eV narrower."]}, "run_times": {"this_property": ["HSE06 single point with band energies (18 atoms, 32 k-points, bands at 3 k-points, spin-polarised): 38 s on 16 vCPUs (AMD EPYC)."]}}